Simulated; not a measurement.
{"material": "amorphous Zr₆₈Al₃₂ oxide", "nominal_atomic_percent": {"Al": 11.27, "O": 64.79, "Zr": 23.94}, "how_its_cells_were_made": "The learned potential PET-MAD-S 1.6 cooled 6 melts of about 100 atoms (starting temperature 3600 to 4000 K) at 79 to 88 K/ps, with its pressure corrected to DFT's, to 45% of their starting temperature, and then to 300 K in a few ps. VASP, in r²SCAN+rVV10 without spin, then relaxed each glass's atoms and volume at 0 K. Springs kept the hot anions from pairing. So fast a quench leaves more disorder than a real glass has, and the composition may really crystallise or unmix.", "cell": "Number 2 of 6. One cell's values scatter about the glass's.", "atoms_in_the_cell": {"Al": 10, "O": 63, "Zr": 24}, "structure": {"method": "A learned potential's quench, last relaxed in r²SCAN+rVV10 by our DFT code.", "cubic_cell_side_angstrom": 10.552, "positions_angstrom": {"Al": [[9.75, 3.32, 5.35], [4.9, 1.37, 6.32], [8.43, 9.16, 1.31], [8.14, 5.77, 1.1], [6.72, 5.44, 8.83], [7.55, 4.22, 3.34], [0.82, 8.1, 7.14], [1.07, 1.77, 4.31], [3.45, 1.09, 2.73], [2.58, 5.14, 1.73]], "O": [[2.41, 1.24, 1.35], [2.55, 6.74, 1.06], [0.0, 2.19, 0.84], [4.89, 2.08, 2.52], [1.12, 5.49, 2.79], [8.53, 2.0, 5.71], [2.73, 2.34, 8.25], [5.78, 1.78, 4.88], [4.4, 7.77, 3.99], [0.02, 3.08, 3.73], [7.69, 7.49, 1.71], [5.22, 8.94, 8.73], [6.08, 4.62, 4.42], [6.27, 9.67, 4.86], [3.5, 10.02, 3.39], [7.15, 7.26, 5.06], [7.56, 10.05, 7.71], [2.29, 8.29, 8.48], [8.88, 4.01, 0.2], [10.15, 9.4, 7.68], [4.0, 2.91, 6.3], [8.95, 10.17, 5.12], [2.71, 4.65, 5.06], [8.88, 1.55, 8.79], [9.8, 8.53, 0.07], [6.72, 4.74, 1.72], [1.6, 4.09, 0.78], [10.34, 6.93, 8.31], [8.24, 4.83, 7.87], [3.84, 3.38, 10.32], [5.77, 1.73, 7.82], [5.7, 5.01, 7.33], [0.64, 0.36, 3.39], [2.22, 7.12, 6.3], [1.66, 7.87, 3.53], [7.35, 9.28, 10.27], [0.54, 2.01, 6.02], [9.05, 0.29, 1.04], [6.53, 1.57, 0.23], [0.27, 4.63, 6.08], [8.48, 4.47, 4.95], [4.67, 7.64, 6.46], [1.44, 9.53, 5.83], [1.24, 0.44, 9.81], [5.24, 7.26, 1.84], [1.77, 9.1, 1.0], [4.0, 4.46, 2.41], [9.92, 8.79, 2.49], [4.3, 10.3, 6.44], [5.12, 6.37, 9.42], [3.08, 4.95, 7.95], [6.22, 3.93, 9.64], [4.35, 9.16, 0.59], [7.72, 6.41, 9.99], [10.38, 7.45, 5.56], [7.29, 9.84, 2.62], [0.66, 3.71, 8.71], [2.76, 2.05, 4.06], [4.1, 0.74, 9.62], [7.82, 2.48, 2.89], [8.92, 5.2, 2.62], [10.16, 5.95, 0.5], [7.4, 7.28, 7.62]], "Zr": [[10.4, 4.02, 1.85], [5.42, 3.36, 1.02], [3.7, 6.85, 7.97], [8.83, 8.34, 8.84], [3.34, 8.96, 5.3], [8.52, 1.99, 0.1], [3.47, 8.24, 2.22], [5.9, 7.81, 0.04], [7.4, 0.87, 4.09], [6.43, 8.12, 3.41], [2.87, 9.78, 9.79], [10.52, 9.14, 4.43], [1.94, 3.58, 6.87], [9.26, 0.66, 7.04], [0.55, 7.44, 1.44], [6.33, 8.75, 6.64], [0.51, 0.18, 1.31], [7.23, 5.51, 6.07], [5.98, 0.27, 9.26], [1.95, 2.43, 10.12], [4.63, 3.45, 8.38], [9.85, 5.08, 9.05], [1.21, 6.03, 4.83], [4.36, 3.53, 4.26]]}}, "density": {"method": "The volume that VASP's r²SCAN+rVV10 gave after the learned potential's quench.", "known_error": "It was 4% from the measured density (root mean square) in 45 oxide glasses and dense films.", "g_per_cm3": 4.9}, "thermal_conductivity": {"method": "Calculated by the harmonic theory of Allen and Feldman, in r²SCAN+rVV10 without spin, by our plane-wave PAW DFT code. That relaxed the cell's atoms again at its volume, to 0.003 eV/Å, and found its force constants by perturbation theory, at 500 eV and Γ. They were interpolated to 4×4×4 wavevectors, with the long-ranged forces of the Born charges. A mode's diffusivity sums its couplings to the others by the heat flux, and we gave that sum's delta function a Gaussian's standard deviation of 1.3 meV, which is four spacings of the lower half of the modes. The modes have Bose–Einstein statistics, and the structure is frozen at every temperature. Anharmonicity, the long free paths of sound waves, any electrons' heat and a film's interfaces are left out.", "known_error": "It usually reads low, and it failed its check on films. For about 55 bulk oxide glasses at room temperature, it gave a median 0.8 of the measured value, and 0.65 to 1.1 for eight in ten. About a quarter of those were measured as diffusivities, which we multiplied by our own heat capacities. For 19 oxide and nitride films the median was 0.8 too, but that range was 0.5 to 1.6, and it predicted the changes between one laboratory's films no better than assuming none. In–Zn and In–Ga–Zn oxides read 0.45 to 0.75, and no oxide of Hf or Zr could be checked. Other temperatures are nearly unchecked, and the cold values can be much lower still, as Si₃N₄'s was at 100 K.", "at_300_k_w_per_m_k": 1.03, "along_x_y_and_z_at_300_k_w_per_m_k": [0.97, 1.01, 1.13], "by_temperature_w_per_m_k": {"100 K": 0.466, "150 K": 0.678, "200 K": 0.837, "250 K": 0.952, "300 K": 1.03, "400 K": 1.14, "500 K": 1.2, "600 K": 1.23}}, "dielectric_response": {"method": "Perturbation theory in r²SCAN+rVV10 by our DFT code, on a shifted 2×2×2 mesh, with the ions' part from the harmonic modes at Γ. One soft mode can dominate that part in a cell.", "known_error": "These weren't themselves checked against measurements. In 356 oxide cells both constants were a median 2% above those of a method in VASP, whose static constant erred by about 25% against measured oxides. That one was 1.6 to 1.8 times too high for five of nine films with much La or Zr, and only 0.4 to 0.6 of the four highest measured constants, those of Nb₂O₅, SrTa₂O₆, LaLuO₃ and a bismuth borate.", "electronic_dielectric_constant": 4.18, "static_dielectric_constant": 18.7, "mean_born_charges_e": {"Al": 3.01, "O": -2.37, "Zr": 4.97}}, "run_times": ["r²SCAN+rVV10 relaxation, perturbation theory with a field and Allen–Feldman sums in our DFT code (97 atoms): 422 s on 16 vCPUs (AMD EPYC)."]}